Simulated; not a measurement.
{"formula": "CrH16C8O2Br2", "space_group": "P-1", "property": "relaxed structure and formation energy", "method": {"name": "r²SCAN+rVV10", "program": "dft", "known_error": "On molecular and organic crystals with hydrogen in our tests, none with a Hubbard U, it put 14 formation energies 0.1 eV per atom below their measured enthalpies, and made volumes 5% too small, on average. Its competing phases and elements may have used any of our builds. Put on one zero, their energies agreed within 0.13 meV per atom in nine of ten, but about one magnetic run in fifty ended in another state."}, "notes": ["The hull is built from a list of measured and predicted phases of these elements, in the same method. Most of those were relaxed by a learned potential and then loosely by DFT, which in a few left the potential's cell as it was.", "In our tests the cohesive energies of 22 transition metals missed by 0.4 eV per atom on average, and a compound carries its elements' errors in proportion.", "The formation energy leaves out zero-point energy, which matters with so much hydrogen.", "An organic compound can lie far above the hull and still keep, since its bonds change only over high barriers.", "A label such as H1 counts that element's sites, in the structure's order.", "Our list of phases has no other structure of this formula, so none was compared.", "Its gap is called direct or indirect in the zone of the magnetic cell, which is twice as large as the crystal's primitive cell and folds its bands.", "Without a U, the gap in r²SCAN+rVV10 of a compound with moments on an open d shell can be several times too narrow.", "r²SCAN+rVV10 can choose the wrong magnetic order, or give one to a crystal that really has none."], "structure": {"cell": {"a": 4.004, "b": 7.376, "c": 9.159, "alpha": 87.61, "beta": 78.24, "gamma": 87.37}, "sites": [["Cr", "1a", 0, 0, 0], ["H", "2i", 0.0728, 0.2422, 0.4534], ["H", "2i", 0.098, 0.0303, 0.6478], ["H", "2i", 0.1175, 0.4613, 0.6374], ["H", "2i", 0.1834, 0.5835, 0.9098], ["H", "2i", 0.2093, 0.3828, 0.1517], ["H", "2i", 0.3634, 0.7527, 0.4605], ["H", "2i", 0.5047, 0.5488, 0.6615], ["H", "2i", 0.5059, 0.9307, 0.6578], ["C", "2i", 0.0634, 0.642, 0.8213], ["C", "2i", 0.1862, 0.7498, 0.5682], ["C", "2i", 0.2339, 0.582, 0.6666], ["C", "2i", 0.2366, 0.9033, 0.6657], ["O", "2i", 0.1007, 0.8386, 0.8169], ["Br", "2i", 0.3901, 0.7917, 0.1277]], "relaxed_in": "r²SCAN+rVV10", "before_relaxation": {"source": "a measured one from the Crystallography Open Database", "space_group": "P-1", "cell": {"a": 4.104, "b": 7.453, "c": 9.288, "alpha": 87.78, "beta": 78.62, "gamma": 87.28}, "sites": [["Cr", "1a", 0, 0, 0], ["H", "2i", 0.0459, 0.2433, 0.4508], ["H", "2i", 0.1026, 0.0114, 0.6464], ["H", "2i", 0.1052, 0.481, 0.6442], ["H", "2i", 0.1734, 0.5856, 0.8978], ["H", "2i", 0.1753, 0.3848, 0.1524], ["H", "2i", 0.3442, 0.7472, 0.4823], ["H", "2i", 0.4546, 0.5493, 0.6658], ["H", "2i", 0.4618, 0.9276, 0.6575], ["C", "2i", 0.0601, 0.644, 0.8239], ["C", "2i", 0.1763, 0.7485, 0.5734], ["C", "2i", 0.2188, 0.5833, 0.6717], ["C", "2i", 0.2257, 0.902, 0.6702], ["O", "2i", 0.0968, 0.8378, 0.819], ["Br", "2i", 0.3944, 0.7962, 0.1259]]}}, "values": {"formation_energy_eV_per_atom": -0.347, "energy_above_hull_meV_per_atom": 140, "cohesive_energy_eV_per_atom": 4.19, "band_gap_eV": 1.39, "gap_is_direct": true, "least_direct_gap_eV": 1.39, "density_g_per_cm3": 2.24, "volume_Å3_per_atom": 9.12, "magnetic_order": "antiferromagnetic", "kind_of_order_is_decided_in_this_method": true, "net_moment_μB_per_formula_unit": 0.0, "dimensions_of_bonding": 1, "is_polar": false, "nearest_neighbours_Å": {"H–C": 1.09, "C–O": 1.45, "Cr–O": 2.06, "Cr–Br": 2.56}, "neighbours": {"Cr": "2 O at 2.06 Å (180° apart) and 4 Br (2 at 2.56 and 2 at 2.95 Å) [CrO₂Br₄ octahedron, uneven bonds]", "H1, H2, H3, H4, H5, H6, H7 and H8": "1 C at 1.09 Å", "C1 and C4": "2 H at 1.09 Å (109° apart), 1 O at 1.45 to 1.46 Å and 1 C at 1.52 Å (O–C–C 105°)", "C2 and C3": "2 H at 1.09 Å (108° apart) and 2 C at 1.52 to 1.53 Å (C–C–C 102 to 103°)", "O": "2 C at 1.45 and 1.46 Å (110° apart) and 1 Cr at 2.06 Å", "Br": "2 Cr at 2.56 and 2.95 Å (93° apart)"}, "shortest_distances_of_other_pairs_Å": {"Cr–C": 3.12}, "lowest_mixture_of_other_formulas": [{"formula": "CH4", "space_group": "I-43m", "share_of_atoms": 0.56, "formation_energy_eV_per_atom": -0.258, "structure_is_from": "the Materials Project"}, {"formula": "CrBr3·6H2O", "space_group": "R-3c", "share_of_atoms": 0.169, "formation_energy_eV_per_atom": -1.102, "structure_is_by_analogy": true}, {"formula": "C", "share_of_atoms": 0.164}, {"formula": "CrBr3", "space_group": "R-3", "share_of_atoms": 0.061, "formation_energy_eV_per_atom": -1.077, "structure_is_from": "the Materials Project"}, {"formula": "CrO(OH)", "space_group": "Pmn2_1", "share_of_atoms": 0.046, "formation_energy_eV_per_atom": -1.982, "structure_is_from": "the Materials Project"}], "energy_above_that_mixture_meV_per_atom": 140}, "measured": ["Measured at 203 K: a = 4.104 Å, b = 7.453 Å, c = 9.288 Å, α = 87.78°, β = 78.62° and γ = 87.28° (Twamley et al., Acta Crystallographica E, 2001; COD 2200171). The relaxed volume is 4.9% smaller. In the measured cell, the relaxed fractional coordinates put every atom but H within 0.08 Å of its measured place, and every H within 0.21 Å. A measured place of H is often rough, above all where it was found with X-rays, which hardly see H and put it too near the atom that it is bonded to.", "Measured: volume 9.59 Å³/atom (203 K, diffraction)."], "notes_on_the_results": {"notes": ["DFT reaches this structure both by itself and after a learned potential has taken the relaxation's first steps. No distortion of lower symmetry was looked for, except any that an order of spins or orbitals brings, so the crystal may be unstable against one.", "Through its 2 O and 4 Br, Cr shares edges with 2 Cr. That count leaves out C.", "The strongest bonds, judged by their lengths, form chains, and the shortest contact between those is H–H at 2.33 Å. Between atoms other than H it is C–C at 3.57 Å.", "The formation energy is relative to antiferromagnetic bcc Cr, H₂ molecules, graphite, O₂ molecules and solid Br₂."]}, "run_times": {"relaxation_and_ground_state": ["The learned potential PET-OMat, first guess at the structure, which DFT may not use (29 atoms): 17 s on 4 vCPUs (AMD EPYC).", "r²SCAN+rVV10 single point, 15 runs (spin-polarised): from 5 s (29 atoms, 30 k-points, light settings) to 15 s (29 atoms, 40 k-points) on 16 vCPUs (AMD EPYC), summing to 2.2 min.", "r²SCAN+rVV10 relaxation, 6 runs (spin-polarised): from 8 s (29 atoms, 40 k-points, 2 steps) to 61 s (58 atoms, 80 k-points, 6 steps) on 16 vCPUs (AMD EPYC), summing to 2.7 min.", "r²SCAN+rVV10 single point with band energies, 2 runs (58 atoms, 80 k-points, spin-polarised): 61 s (bands at 106 k-points) and 62 s (bands at 38 k-points) on 16 vCPUs.", "r²SCAN+rVV10 single point, 2 runs (29 atoms, 160 k-points): 12 s and 20 s (spin-polarised) on 16 vCPUs (AMD EPYC).", "r²SCAN+rVV10 relaxation, 2 runs (29 atoms, spin-polarised): 35 s (160 k-points, 2 steps) and 46 s (40 k-points, 11 steps) on 16 vCPUs (AMD EPYC).", "Together these used 2.4 vCPU-hours."]}}